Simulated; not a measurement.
{"material": "Re on InGaAs₂(001)", "family": "semiconductors under one contact", "design": {"semiconductor": "InGaAs2", "face": "(001)", "contact": "Re"}, "name": "Re on InGaAs₂(001)", "semiconductor": "InGaAs2", "semiconductor_face": "(001)", "contact": "Re", "contact_structure": "hcp", "contact_space_group": "P6_3/mmc", "spin": "none, so any magnetic order is left out", "terminating_element": null, "segregated_element": null, "method": "Periodic cells of alternating semiconductor and contact, each with two interfaces and its own orientation of the contact, which takes the strain. The learned potential PET-MAD chose each cell's endings and arrangement. Our DFT code then relaxed all but the semiconductor's middle in r²SCAN (PAW, 480 eV). A barrier joins r²SCAN's Fermi level to the bulk's HSE06 band edges through the electrostatic potential in that middle, with spin–orbit coupling in the valence edge. It and the interface energy are means of the cell's two interfaces. The interface energy is against the bulk semiconductor and the strained contact, whose strain energy is the learned potential's, at the chemical potentials given, which are in the middle of any range that is left free, and against the pure element for any added atoms. That with no reservoir has each cell at the potentials that favour it least, of those that the two crystals allow with the difference between the two mixed elements held as given. A relaxation has settled once its forces are under 0.12 eV/Å and the next step promises under 0.03 eV, or once they are under 0.35 eV/Å and two steps have gained under 0.03 eV.", "check_against_measurements": {"summary": "The calculated electron barriers were compared with 84 published values, for cleanly laid metals and a few silicides on 16 semiconductors, and their difference between two semiconductors under one contact was 0.42 eV off (root mean square), or 0.38 eV without two partly finished cases. Diamond, SiC, GaN and ZnO were then set aside, as their barriers had been 0.6 to 1.2 eV off in separate checks of changing the contact, and on the other eleven it was 0.30 eV off, against 0.58 eV for predicting none, with barriers that were 0.16 eV too low on average, and nearly 0.4 eV on ZnS, ZnTe and CdTe. The difference between two contacts on one III–V crystal was worse than predicting none, and so was that between two nitrides or other such compounds on Si or Ge. On Ge, counting a later comparison, six of the seven contacts that were calculated under 0.35 eV measure 0.49 to 0.60. The ordered alloys, InAs, GaSb, AlSb, AlP, BP, BAs, BeTe, CdSe, the polar faces of CdS, compound contacts on any of these but Si and Ge, hole barriers, interface energies and the effect of changing the face are unchecked.", "properties": {"electron barrier": {"bar": "missed, with an error in a change of 0.42 eV, against a bar of 0.40 and 1.50 for predicting no change, once two partly finished cases are counted", "least_change_taken_as_resolved": "0.45 eV"}}, "failed": {"a barrier's change between two contacts on one III–V crystal": "an error in a change of 0.22 eV, against a bar of 0.40 and 0.17 for predicting no change", "a barrier's change between two nitrides or other such compounds on Si or Ge": "an error in a change of 0.36 eV, against a bar of 0.40 and 0.26 for predicting no change"}}, "notes": ["arsenic's chemical potential is against its layers as r²SCAN relaxed them, which lie much further apart than in grey arsenic", "every interface is clean and at 0 K; the search lets the outer 3 to 4 Å of each crystal mix, which for a reactive metal can take up most or all of the contact, as that may be only 11 Å thick", "the search is short and can miss the lowest arrangement, and the barriers have no image lowering or band bending", "the k-mesh is shifted to leave out the zone's centre, so states at a band's very edge aren't sampled; a negative barrier means that the Fermi level lies in the band, and its size is rough", "VASP supplied the band edges' small steps from the k-mesh to the true extrema, and the spin–orbit shift", "the two mixed elements' chemical potentials differ as the energies of formation of InAs and GaAs do, or as nearly as the contact allows", "InGaAs₂ is an ordered crystal, which stands for the alloy with equal parts"], "caution": "Some of these results are doubtful; see the notes after them.", "electron_barrier_eV": 0.13, "hole_barrier_eV": 0.39, "hse06_band_gap_eV": 0.52, "interface_energy_J_per_m2": 1.4, "interface_energy_with_no_reservoir_J_per_m2": 1.49, "values_are": "means over the cells", "cells_without_a_result": 0, "barrier_standard_error_eV": 0.15, "barrier_standard_error_is": "from the difference between a cell's two interfaces", "chemical_potentials_against_the_elements_eV": {"In": -0.36, "Ga": -0.49, "As": -0.36, "Re": 0.0}, "cells": [{"contact_face": "(10-10)", "contact_strains_percent": [6.5, -1.2], "area_angstrom2": 51.8, "formula": "As26Ga12In12Re48", "electron_barrier_eV": 0.24, "hole_barrier_eV": 0.28, "interface_energy_J_per_m2": 1.2, "rough_electron_barriers_at_the_semiconductors_upper_and_lower_faces_from_the_field_in_its_middle_eV": [0.41, 0.06], "depth_of_the_deepest_atom_whose_bonding_differs_from_the_bulks_angstrom": 4.2, "k_mesh": [6, 4, 1], "largest_force_eV_per_angstrom": 0.201, "relaxation_settled": true, "thickest_mixed_layer_angstrom": 0.0, "contact_atoms": 48, "contact_atoms_over_3.6_angstrom_from_the_semiconductors": 32, "structure_from_the_learned_potential": {"lattice_angstrom": [[4.154, 4.154, 0.0], [-8.308, 4.154, 0.0], [-2.406, 3.697, 37.953]], "species": ["Re", "Re", "Re", "Re", "Re", "Re", "Re", "Re", "Re", "Re", "Re", "Re", "Re", "Re", "Re", "Re", "As", "As", "As", "As", "Ga", "In", "In", "As", "As", "As", "In", "Ga", "Ga", "Ga", "As", "As", "As", "In", "In", "In", "As", "As", "As", "Ga", "Ga", "Ga", "As", "As", "As", "In", "In", "In", "As", "As", "As", "Ga", "Ga", "Ga", "As", "As", "As", "In", "In", "In", "Ga", "As", "As", "As", "Ga", "As", "Re", "Re", "Re", "Re", "Re", "Re", "Re", "Re", "Re", "Re", "Re", "Re", "Re", "Re", "Re", "Re", "Re", "Re", "Re", "Re", "Re", "Re", "Re", "Re", "Re", "Re", "Re", "Re", "Re", "Re", "Re", "Re"], "cartesian_positions_angstrom": [[-4.177, 5.323, -16.924], [-2.103, 7.398, -16.932], [1.02, 4.278, -16.85], [-1.056, 2.203, -16.848], [3.599, 3.777, -16.132], [-3.631, 2.7, -16.167], [1.533, 1.686, -16.151], [-1.583, 4.809, -16.17], [-5.203, 4.273, -14.641], [-3.155, 6.385, -14.616], [-0.003, 3.225, -14.576], [2.077, 5.298, -14.513], [2.596, 2.666, -13.839], [0.54, 0.635, -13.814], [-2.615, 3.846, -13.921], [-0.605, 5.851, -13.909], [-2.074, 7.386, -12.483], [-4.169, 5.276, -12.514], [2.886, 4.437, -12.105], [-0.95, 4.188, -12.018], [-2.996, 2.08, -12.116], [0.949, 2.27, -11.495], [-2.221, 5.947, -10.123], [-4.383, 2.122, -8.403], [0.253, 2.084, -8.796], [-4.478, 6.201, -8.82], [-2.166, 2.11, -9.656], [-4.183, 4.328, -7.228], [0.09, -0.115, -7.423], [0.057, 4.123, -7.232], [-6.256, 4.165, -5.904], [2.168, 4.163, -5.956], [-2.066, 4.133, -5.922], [-2.077, 6.231, -4.323], [2.077, 2.077, -4.323], [-2.077, 2.077, -4.323], [0.0, 6.231, -2.726], [-4.154, 6.231, -2.726], [0.0, 2.077, -2.726], [-4.154, 4.154, -1.363], [0.0, 0.0, -1.363], [0.0, 4.154, -1.363], [-6.231, 4.154, 0.0], [2.077, 4.154, 0.0], [-2.077, 4.154, 0.0], [-2.077, 6.231, 1.597], [2.077, 2.077, 1.597], [-2.077, 2.077, 1.597], [0.0, 6.231, 3.195], [-4.154, 6.231, 3.195], [0.0, 2.077, 3.195], [-4.154, 4.154, 4.557], [0.0, 0.0, 4.557], [0.0, 4.154, 4.557], [-6.233, 4.229, 5.96], [2.069, 4.06, 5.971], [-2.073, 4.194, 5.891], [-1.233, 6.278, 7.262], [-2.509, 2.078, 7.331], [1.834, 2.06, 7.717], [-1.95, 2.439, 9.83], [0.006, 4.449, 9.961], [-3.795, 4.176, 9.994], [-1.766, 6.259, 9.97], [1.173, 1.293, 10.196], [3.294, 3.343, 10.278], [-5.578, 3.869, 11.698], [-3.52, 5.961, 11.719], [1.759, 4.816, 11.745], [-0.319, 2.777, 11.795], [-2.95, 3.307, 12.399], [-0.859, 5.39, 12.421], [2.254, 2.273, 12.452], [0.167, 0.22, 12.473], [-2.41, 6.94, 14.007], [-4.492, 4.858, 14.01], [0.687, 3.85, 14.017], [-1.409, 1.769, 14.03], [-1.903, 4.356, 14.711], [-3.991, 2.28, 14.712], [3.295, 3.308, 14.754], [1.218, 1.233, 14.777], [-5.542, 3.831, 16.37], [-0.352, 2.797, 16.367], [-3.467, 5.907, 16.364], [1.726, 4.867, 16.367], [-2.946, 3.31, 17.097], [2.249, 2.273, 17.112], [-0.87, 5.388, 17.1], [0.171, 0.191, 17.108], [-4.501, 4.867, 18.711], [0.685, 3.833, 18.698], [-2.427, 6.944, 18.711], [-1.391, 1.757, 18.692], [-1.917, 4.351, 19.44], [3.29, 3.304, 19.44], [-3.987, 2.277, 19.441], [1.216, 1.226, 19.437]]}, "structure_relaxed_in_r2scan": {"lattice_angstrom": [[4.154, 4.154, 0.0], [-8.308, 4.154, 0.0], [-2.384, 3.728, 37.928]], "species": ["Re", "Re", "Re", "Re", "Re", "Re", "Re", "Re", "Re", "Re", "Re", "Re", "Re", "Re", "Re", "Re", "As", "As", "As", "As", "Ga", "In", "In", "As", "As", "As", "In", "Ga", "Ga", "Ga", "As", "As", "As", "In", "In", "In", "As", "As", "As", "Ga", "Ga", "Ga", "As", "As", "As", "In", "In", "In", "As", "As", "As", "Ga", "Ga", "Ga", "As", "As", "As", "In", "In", "In", "Ga", "As", "As", "As", "Ga", "As", "Re", "Re", "Re", "Re", "Re", "Re", "Re", "Re", "Re", "Re", "Re", "Re", "Re", "Re", "Re", "Re", "Re", "Re", "Re", "Re", "Re", "Re", "Re", "Re", "Re", "Re", "Re", "Re", "Re", "Re", "Re", "Re"], "cartesian_positions_angstrom": [[-4.194, 5.317, -16.936], [-2.11, 7.373, -16.937], [1.01, 4.277, -16.839], [-1.063, 2.188, -16.846], [3.578, 3.789, -16.157], [-3.624, 2.673, -16.194], [1.496, 1.705, -16.163], [-1.577, 4.771, -16.177], [-5.208, 4.266, -14.649], [-3.189, 6.376, -14.596], [-0.043, 3.244, -14.597], [2.054, 5.311, -14.538], [2.573, 2.652, -13.864], [0.533, 0.607, -13.841], [-2.658, 3.848, -13.921], [-0.628, 5.89, -13.927], [-2.093, 7.419, -12.466], [-4.222, 5.274, -12.473], [2.879, 4.434, -12.141], [-0.988, 4.231, -12.012], [-3.017, 2.056, -12.133], [0.923, 2.278, -11.532], [-2.178, 5.957, -10.074], [-4.355, 2.124, -8.351], [0.23, 2.075, -8.829], [-4.463, 6.188, -8.81], [-2.195, 2.173, -9.695], [-4.17, 4.34, -7.204], [0.084, -0.112, -7.421], [0.074, 4.089, -7.239], [-6.256, 4.169, -5.904], [2.177, 4.159, -5.953], [-2.046, 4.132, -5.918], [-2.077, 6.231, -4.323], [2.077, 2.077, -4.323], [-2.077, 2.077, -4.323], [0.0, 6.231, -2.726], [-4.154, 6.231, -2.726], [0.0, 2.077, -2.726], [-4.154, 4.154, -1.363], [0.0, 0.0, -1.363], [0.0, 4.154, -1.363], [-6.231, 4.154, 0.0], [2.077, 4.154, 0.0], [-2.077, 4.154, 0.0], [-2.077, 6.231, 1.597], [2.077, 2.077, 1.597], [-2.077, 2.077, 1.597], [0.0, 6.231, 3.195], [-4.154, 6.231, 3.195], [0.0, 2.077, 3.195], [-4.154, 4.154, 4.557], [0.0, 0.0, 4.557], [0.0, 4.154, 4.557], [-6.245, 4.184, 5.94], [2.076, 4.07, 5.962], [-2.071, 4.174, 5.89], [-1.187, 6.248, 7.255], [-2.505, 2.07, 7.382], [1.774, 2.025, 7.66], [-1.874, 2.388, 9.864], [0.012, 4.453, 10.019], [-3.752, 4.173, 10.06], [-1.791, 6.321, 9.997], [1.214, 1.334, 10.209], [3.288, 3.39, 10.31], [-5.595, 3.912, 11.728], [-3.533, 5.996, 11.769], [1.744, 4.842, 11.803], [-0.296, 2.766, 11.87], [-2.95, 3.319, 12.423], [-0.892, 5.431, 12.457], [2.279, 2.323, 12.466], [0.192, 0.246, 12.436], [-2.416, 6.964, 14.041], [-4.481, 4.857, 14.039], [0.649, 3.92, 14.063], [-1.423, 1.794, 14.094], [-1.921, 4.37, 14.723], [-3.995, 2.316, 14.719], [3.281, 3.338, 14.778], [1.21, 1.274, 14.81], [-5.553, 3.862, 16.401], [-0.336, 2.805, 16.388], [-3.479, 5.94, 16.396], [1.74, 4.87, 16.404], [-2.958, 3.338, 17.069], [2.262, 2.3, 17.094], [-0.875, 5.418, 17.078], [0.184, 0.207, 17.093], [-4.499, 4.896, 18.739], [0.671, 3.86, 18.693], [-2.411, 6.961, 18.73], [-1.406, 1.785, 18.683], [-1.903, 4.36, 19.412], [3.279, 3.344, 19.412], [-3.972, 2.299, 19.415], [1.188, 1.266, 19.408]]}}, {"contact_face": "(0001)", "contact_strains_percent": [4.3, 0.4], "area_angstrom2": 103.5, "formula": "As50Ga21In26Re120", "electron_barrier_eV": 0.02, "hole_barrier_eV": 0.5, "interface_energy_J_per_m2": 1.6, "rough_electron_barriers_at_the_semiconductors_upper_and_lower_faces_from_the_field_in_its_middle_eV": [0.27, -0.24], "depth_of_the_deepest_atom_whose_bonding_differs_from_the_bulks_angstrom": 4.5, "k_mesh": [4, 2, 1], "largest_force_eV_per_angstrom": 0.086, "relaxation_settled": true, "thickest_mixed_layer_angstrom": 0.0, "contact_atoms": 120, "contact_atoms_over_3.6_angstrom_from_the_semiconductors": 90, "structure_from_the_learned_potential": {"lattice_angstrom": [[-8.308, 0.0, 0.0], [-4.154, -12.462, 0.0], [-2.798, 1.375, 40.913]], "species": ["Re", "Re", "Re", "Re", "Re", "Re", "Re", "Re", "Re", "Re", "Re", "Re", "Re", "Re", "Re", "Re", "Re", "Re", "Re", "Re", "Re", "Re", "Re", "Re", "Re", "Re", "Re", "Re", "Re", "Re", "As", "As", "As", "As", "As", "As", "In", "In", "In", "In", "In", "In", "As", "As", "As", "As", "As", "In", "In", "As", "Ga", "Ga", "Ga", "Ga", "Ga", "Ga", "As", "As", "As", "As", "As", "As", "In", "In", "In", "In", "In", "In", "As", "As", "As", "As", "As", "As", "Ga", "Ga", "Ga", "Ga", "Ga", "Ga", "As", "As", "As", "As", "As", "As", "In", "In", "In", "In", "In", "In", "As", "As", "As", "As", "As", "As", "Ga", "Ga", "Ga", "Ga", "Ga", "Ga", "As", "As", "As", "As", "As", "As", "In", "In", "In", "In", "In", "In", "Ga", "Ga", "As", "Ga", "As", "As", "As", "As", "As", "As", "As", "Re", "Re", "Re", "Re", "Re", "Re", "Re", "Re", "Re", "Re", "Re", "Re", "Re", "Re", "Re", "Re", "Re", "Re", "Re", "Re", "Re", "Re", "Re", "Re", "Re", "Re", "Re", "Re", "Re", "Re", "Re", "Re", "Re", "Re", "Re", "Re", "Re", "Re", "Re", "Re", "Re", "Re", "Re", "Re", "Re", "Re", "Re", "Re", "Re", "Re", "Re", "Re", "Re", "Re", "Re", "Re", "Re", "Re", "Re", "Re", "Re", "Re", "Re", "Re", "Re", "Re", "Re", "Re", "Re", "Re", "Re", "Re", "Re", "Re", "Re", "Re", "Re", "Re", "Re", "Re", "Re", "Re", "Re", "Re", "Re", "Re", "Re", "Re", "Re", "Re"], "cartesian_positions_angstrom": [[-7.787, -5.549, -15.985], [-6.38, -3.028, -15.932], [-9.173, -3.03, -15.942], [-3.613, -8.042, -15.926], [-4.998, -5.509, -15.933], [-5.022, -10.523, -15.906], [-4.998, -0.557, -15.935], [-2.277, -5.529, -15.916], [-6.391, -8.033, -15.927], [-9.157, -8.028, -15.933], [-2.223, -0.549, -15.901], [-7.777, -0.543, -15.902], [-10.542, -10.517, -15.913], [-3.62, -3.056, -15.874], [-7.757, -10.52, -15.88], [-7.769, -2.219, -13.896], [-4.984, -7.122, -13.882], [-3.585, -9.663, -13.828], [-6.416, -4.671, -13.882], [-5.019, -2.21, -13.797], [-7.768, -7.137, -13.828], [-9.184, -4.679, -13.878], [-6.372, 0.293, -13.875], [-10.518, -7.21, -13.804], [-4.959, -12.138, -13.751], [-2.209, -2.259, -13.749], [-9.201, -9.614, -13.793], [-7.789, -12.212, -13.75], [-6.358, -9.621, -13.708], [-3.65, -4.635, -13.607], [-2.209, -0.624, -11.835], [-6.29, -7.769, -11.822], [-5.382, -3.817, -11.778], [-10.563, -8.886, -11.775], [-2.054, -3.816, -11.772], [-7.896, -10.51, -11.919], [-7.716, -0.819, -11.405], [-8.081, -5.474, -11.477], [-4.869, -10.342, -11.377], [-3.588, -6.394, -11.409], [-4.928, -0.904, -11.262], [-2.128, -2.225, -9.5], [-8.721, -6.209, -8.782], [-4.524, -1.975, -8.654], [-7.974, -2.063, -8.802], [-4.269, -10.46, -8.756], [-3.773, -6.248, -8.699], [-6.24, -6.59, -9.26], [-10.151, -10.756, -9.751], [-7.878, -10.428, -8.594], [-8.359, -8.452, -7.277], [-8.302, -4.17, -7.362], [-4.123, -8.398, -7.343], [-4.176, -4.095, -7.323], [-4.149, 0.056, -7.203], [-0.028, -0.083, -7.325], [-10.408, -8.32, -5.926], [-2.075, -4.131, -5.965], [-6.218, -8.277, -5.965], [-6.248, -4.18, -5.957], [-6.27, 0.017, -5.918], [-2.054, -0.025, -5.899], [-10.385, -10.385, -4.323], [-2.077, -6.231, -4.323], [-6.231, -10.385, -4.323], [-6.231, -6.231, -4.323], [-6.231, -2.077, -4.323], [-2.077, -2.077, -4.323], [-8.308, -10.385, -2.726], [-8.308, -6.231, -2.726], [-4.154, -10.385, -2.726], [-4.154, -6.231, -2.726], [-4.154, -2.077, -2.726], [-8.308, -2.077, -2.726], [-8.308, -8.308, -1.363], [-8.308, -4.154, -1.363], [-4.154, -8.308, -1.363], [-4.154, -4.154, -1.363], [-4.154, 0.0, -1.363], [0.0, 0.0, -1.363], [-10.385, -8.308, 0.0], [-2.077, -4.154, 0.0], [-6.231, -8.308, 0.0], [-6.231, -4.154, 0.0], [-6.231, 0.0, 0.0], [-2.077, 0.0, 0.0], [-10.385, -10.385, 1.597], [-2.077, -6.231, 1.597], [-6.231, -10.385, 1.597], [-6.231, -6.231, 1.597], [-6.231, -2.077, 1.597], [-2.077, -2.077, 1.597], [-8.308, -10.385, 3.195], [-8.308, -6.231, 3.195], [-4.154, -10.385, 3.195], [-4.154, -6.231, 3.195], [-4.154, -2.077, 3.195], [-8.308, -2.077, 3.195], [-8.308, -8.308, 4.557], [-8.308, -4.154, 4.557], [-4.154, -8.308, 4.557], [-4.154, -4.154, 4.557], [-4.154, 0.0, 4.557], [0.0, 0.0, 4.557], [-10.39, -8.293, 5.949], [-2.111, -4.234, 5.944], [-6.206, -8.391, 5.86], [-6.27, -4.116, 6.072], [-6.233, 0.065, 5.895], [-2.052, -0.141, 5.943], [-5.645, -10.488, 7.342], [-3.085, -6.286, 7.362], [-11.006, -10.336, 7.494], [-6.276, -6.364, 7.505], [-6.059, -1.913, 7.588], [-2.009, -2.243, 7.656], [-7.8, -7.251, 9.681], [-4.995, -0.639, 9.727], [-9.316, -10.223, 9.77], [-6.327, -10.099, 9.779], [-3.824, -3.274, 9.818], [-2.013, -5.957, 9.829], [-8.839, -3.416, 9.823], [-2.314, -0.513, 9.865], [-3.79, -8.59, 9.88], [-7.685, -0.637, 9.85], [-5.343, -5.8, 9.999], [-3.665, -6.726, 11.639], [-2.242, -4.168, 11.622], [-0.86, -1.644, 11.664], [-7.831, -9.158, 11.702], [-10.559, -9.221, 11.769], [-3.654, -1.639, 11.766], [-5.088, -4.116, 11.828], [-6.4, -1.665, 11.885], [-9.184, -11.601, 11.927], [-11.973, -11.598, 11.921], [-9.163, -6.694, 11.899], [-7.74, -4.187, 11.911], [-5.067, -9.177, 11.929], [-6.398, -11.622, 11.975], [-6.458, -6.723, 11.986], [-9.212, -3.311, 13.88], [-7.824, -0.841, 13.922], [-2.299, -5.794, 13.9], [-3.627, -3.319, 13.914], [-9.204, -8.332, 13.946], [-10.578, -10.78, 13.966], [-5.011, -5.804, 13.966], [-3.648, -8.29, 13.954], [-7.818, -10.761, 13.988], [-2.254, -0.865, 13.973], [-5.031, -0.837, 13.972], [-7.831, -5.803, 14.011], [-6.421, -3.309, 13.998], [-6.452, -8.345, 14.045], [-5.032, -10.8, 14.045], [-7.829, -9.145, 16.252], [-10.584, -9.136, 16.198], [-9.194, -11.639, 16.2], [-5.032, -9.131, 16.209], [-11.952, -11.652, 16.212], [-6.428, -1.654, 16.203], [-6.438, -11.657, 16.196], [-0.88, -1.684, 16.193], [-7.826, -4.141, 16.194], [-3.652, -1.688, 16.185], [-2.266, -4.166, 16.156], [-9.221, -6.661, 16.166], [-5.027, -4.154, 16.174], [-3.653, -6.65, 16.184], [-6.416, -6.648, 16.184], [-7.809, -10.804, 18.389], [-10.579, -10.791, 18.378], [-5.033, -0.825, 18.368], [-5.042, -10.799, 18.371], [-7.815, -0.827, 18.379], [-6.424, -3.32, 18.357], [-2.271, -0.836, 18.374], [-9.202, -3.324, 18.378], [-7.815, -5.814, 18.353], [-3.65, -3.324, 18.372], [-2.272, -5.807, 18.372], [-9.203, -8.291, 18.39], [-5.04, -5.81, 18.372], [-3.656, -8.296, 18.386], [-6.424, -8.297, 18.385], [-7.81, -9.148, 20.578], [-10.58, -9.152, 20.581], [-9.196, -11.642, 20.585], [-5.039, -9.149, 20.584], [-11.96, -11.638, 20.589], [-6.42, -1.668, 20.563], [-6.422, -11.641, 20.584], [-0.886, -1.67, 20.578], [-7.807, -4.168, 20.566], [-3.657, -1.671, 20.579], [-2.275, -4.165, 20.583], [-9.188, -6.652, 20.582], [-5.042, -4.164, 20.564], [-3.659, -6.656, 20.576], [-6.428, -6.649, 20.581], [-7.814, -10.795, 22.765], [-10.568, -10.788, 22.781], [-5.051, -0.822, 22.772], [-5.038, -10.8, 22.752], [-7.794, -0.832, 22.75], [-6.426, -3.302, 22.735], [-2.27, -0.827, 22.745], [-9.189, -3.324, 22.742], [-7.811, -5.806, 22.775], [-3.674, -3.326, 22.756], [-2.27, -5.829, 22.743], [-9.196, -8.314, 22.762], [-5.036, -5.802, 22.757], [-3.646, -8.312, 22.77], [-6.428, -8.309, 22.756]]}, "structure_relaxed_in_r2scan": {"lattice_angstrom": [[-8.308, 0.0, 0.0], [-4.154, -12.462, 0.0], [-2.799, 1.324, 41.007]], "species": ["Re", "Re", "Re", "Re", "Re", "Re", "Re", "Re", "Re", "Re", "Re", "Re", "Re", "Re", "Re", "Re", "Re", "Re", "Re", "Re", "Re", "Re", "Re", "Re", "Re", "Re", "Re", "Re", "Re", "Re", "As", "As", "As", "As", "As", "As", "In", "In", "In", "In", "In", "In", "As", "As", "As", "As", "As", "In", "In", "As", "Ga", "Ga", "Ga", "Ga", "Ga", "Ga", "As", "As", "As", "As", "As", "As", "In", "In", "In", "In", "In", "In", "As", "As", "As", "As", "As", "As", "Ga", "Ga", "Ga", "Ga", "Ga", "Ga", "As", "As", "As", "As", "As", "As", "In", "In", "In", "In", "In", "In", "As", "As", "As", "As", "As", "As", "Ga", "Ga", "Ga", "Ga", "Ga", "Ga", "As", "As", "As", "As", "As", "As", "In", "In", "In", "In", "In", "In", "Ga", "Ga", "As", "Ga", "As", "As", "As", "As", "As", "As", "As", "Re", "Re", "Re", "Re", "Re", "Re", "Re", "Re", "Re", "Re", "Re", "Re", "Re", "Re", "Re", "Re", "Re", "Re", "Re", "Re", "Re", "Re", "Re", "Re", "Re", "Re", "Re", "Re", "Re", "Re", "Re", "Re", "Re", "Re", "Re", "Re", "Re", "Re", "Re", "Re", "Re", "Re", "Re", "Re", "Re", "Re", "Re", "Re", "Re", "Re", "Re", "Re", "Re", "Re", "Re", "Re", "Re", "Re", "Re", "Re", "Re", "Re", "Re", "Re", "Re", "Re", "Re", "Re", "Re", "Re", "Re", "Re", "Re", "Re", "Re", "Re", "Re", "Re", "Re", "Re", "Re", "Re", "Re", "Re", "Re", "Re", "Re", "Re", "Re", "Re"], "cartesian_positions_angstrom": [[-7.781, -5.522, -16.015], [-6.378, -2.998, -15.967], [-9.166, -2.993, -15.977], [-3.609, -8.017, -15.963], [-4.995, -5.478, -15.957], [-5.016, -10.486, -15.964], [-4.998, -0.526, -15.971], [-2.268, -5.494, -15.935], [-6.394, -7.989, -15.953], [-9.165, -7.977, -15.973], [-2.223, -0.515, -15.93], [-7.77, -0.506, -15.968], [-10.548, -10.474, -15.959], [-3.628, -3.002, -15.908], [-7.766, -10.48, -15.927], [-7.774, -2.124, -13.942], [-4.985, -7.109, -13.935], [-3.59, -9.646, -13.866], [-6.414, -4.622, -13.924], [-5.03, -2.196, -13.818], [-7.75, -7.108, -13.88], [-9.186, -4.647, -13.941], [-6.404, 0.324, -13.939], [-10.523, -7.204, -13.856], [-4.98, -12.126, -13.858], [-2.203, -2.211, -13.807], [-9.2, -9.587, -13.88], [-7.799, -12.182, -13.811], [-6.356, -9.584, -13.775], [-3.653, -4.608, -13.687], [-2.144, -0.56, -11.851], [-6.256, -7.807, -11.842], [-5.335, -3.812, -11.792], [-10.539, -8.875, -11.82], [-2.07, -3.803, -11.832], [-7.906, -10.455, -11.954], [-7.706, -1.859, -11.246], [-8.045, -5.486, -11.543], [-4.802, -10.481, -11.446], [-3.605, -6.381, -11.465], [-5.073, -0.629, -11.38], [-2.264, -2.171, -9.585], [-8.725, -6.202, -8.847], [-4.624, -1.968, -8.66], [-8.158, -2.083, -8.605], [-4.233, -10.471, -8.789], [-3.818, -6.235, -8.75], [-6.271, -6.91, -9.248], [-10.096, -10.721, -9.747], [-7.822, -10.418, -8.584], [-8.324, -8.478, -7.246], [-8.322, -4.242, -7.334], [-4.066, -8.385, -7.379], [-4.203, -4.079, -7.336], [-4.147, 0.036, -7.223], [-0.036, -0.005, -7.266], [-10.383, -8.314, -5.919], [-2.102, -4.148, -5.955], [-6.168, -8.279, -5.962], [-6.258, -4.185, -5.942], [-6.259, 0.023, -5.905], [-2.072, -0.017, -5.878], [-10.385, -10.385, -4.323], [-2.077, -6.231, -4.323], [-6.231, -10.385, -4.323], [-6.231, -6.231, -4.323], [-6.231, -2.077, -4.323], [-2.077, -2.077, -4.323], [-8.308, -10.385, -2.726], [-8.308, -6.231, -2.726], [-4.154, -10.385, -2.726], [-4.154, -6.231, -2.726], [-4.154, -2.077, -2.726], [-8.308, -2.077, -2.726], [-8.308, -8.308, -1.363], [-8.308, -4.154, -1.363], [-4.154, -8.308, -1.363], [-4.154, -4.154, -1.363], [-4.154, 0.0, -1.363], [0.0, 0.0, -1.363], [-10.385, -8.308, 0.0], [-2.077, -4.154, 0.0], [-6.231, -8.308, 0.0], [-6.231, -4.154, 0.0], [-6.231, 0.0, 0.0], [-2.077, 0.0, 0.0], [-10.385, -10.385, 1.597], [-2.077, -6.231, 1.597], [-6.231, -10.385, 1.597], [-6.231, -6.231, 1.597], [-6.231, -2.077, 1.597], [-2.077, -2.077, 1.597], [-8.308, -10.385, 3.195], [-8.308, -6.231, 3.195], [-4.154, -10.385, 3.195], [-4.154, -6.231, 3.195], [-4.154, -2.077, 3.195], [-8.308, -2.077, 3.195], [-8.308, -8.308, 4.557], [-8.308, -4.154, 4.557], [-4.154, -8.308, 4.557], [-4.154, -4.154, 4.557], [-4.154, 0.0, 4.557], [0.0, 0.0, 4.557], [-10.387, -8.29, 5.934], [-2.112, -4.248, 5.939], [-6.211, -8.382, 5.853], [-6.261, -4.131, 6.039], [-6.226, 0.092, 5.865], [-2.057, -0.126, 5.931], [-5.652, -10.473, 7.361], [-3.097, -6.296, 7.382], [-11.065, -10.337, 7.467], [-6.434, -6.359, 7.5], [-5.876, -1.906, 7.498], [-2.0, -2.237, 7.639], [-7.784, -7.213, 9.736], [-5.02, -0.744, 9.736], [-9.364, -10.193, 9.808], [-6.318, -10.073, 9.79], [-3.819, -3.288, 9.864], [-2.03, -5.97, 9.882], [-8.84, -3.42, 9.854], [-2.341, -0.51, 9.905], [-3.801, -8.572, 9.915], [-7.683, -0.635, 9.855], [-5.324, -5.824, 10.015], [-3.666, -6.704, 11.69], [-2.264, -4.168, 11.696], [-0.875, -1.667, 11.7], [-7.851, -9.164, 11.681], [-10.567, -9.198, 11.852], [-3.664, -1.666, 11.833], [-5.1, -4.134, 11.882], [-6.416, -1.675, 11.912], [-9.192, -11.611, 11.917], [-11.981, -11.615, 11.91], [-9.165, -6.669, 11.964], [-7.761, -4.173, 11.949], [-5.073, -9.199, 11.966], [-6.41, -11.626, 11.994], [-6.464, -6.703, 12.02], [-9.196, -3.304, 13.906], [-7.83, -0.825, 13.928], [-2.294, -5.788, 13.949], [-3.648, -3.315, 13.938], [-9.187, -8.314, 13.968], [-10.579, -10.793, 13.98], [-5.026, -5.815, 13.985], [-3.654, -8.299, 13.963], [-7.829, -10.754, 13.974], [-2.252, -0.842, 13.984], [-5.037, -0.82, 13.979], [-7.828, -5.78, 14.042], [-6.432, -3.278, 14.035], [-6.461, -8.335, 14.046], [-5.029, -10.807, 14.048], [-7.81, -9.156, 16.309], [-10.579, -9.162, 16.234], [-9.186, -11.654, 16.251], [-5.032, -9.164, 16.246], [-11.954, -11.669, 16.261], [-6.419, -1.666, 16.229], [-6.439, -11.676, 16.232], [-0.877, -1.691, 16.244], [-7.812, -4.168, 16.245], [-3.65, -1.704, 16.242], [-2.254, -4.195, 16.194], [-9.206, -6.694, 16.222], [-5.024, -4.188, 16.234], [-3.646, -6.686, 16.247], [-6.411, -6.665, 16.233], [-7.816, -10.799, 18.398], [-10.58, -10.781, 18.387], [-5.045, -0.82, 18.385], [-5.044, -10.796, 18.383], [-7.818, -0.825, 18.383], [-6.424, -3.308, 18.365], [-2.273, -0.816, 18.385], [-9.206, -3.318, 18.385], [-7.808, -5.809, 18.369], [-3.656, -3.311, 18.378], [-2.267, -5.796, 18.376], [-9.204, -8.288, 18.403], [-5.042, -5.807, 18.392], [-3.654, -8.294, 18.392], [-6.427, -8.291, 18.398], [-7.804, -9.168, 20.632], [-10.575, -9.164, 20.646], [-9.194, -11.658, 20.641], [-5.033, -9.159, 20.638], [-11.958, -11.651, 20.64], [-6.419, -1.688, 20.635], [-6.423, -11.655, 20.651], [-0.882, -1.686, 20.628], [-7.803, -4.18, 20.62], [-3.654, -1.683, 20.627], [-2.273, -4.171, 20.645], [-9.185, -6.667, 20.637], [-5.037, -4.172, 20.614], [-3.651, -6.671, 20.626], [-6.423, -6.664, 20.647], [-7.819, -10.775, 22.787], [-10.586, -10.777, 22.796], [-5.053, -0.81, 22.78], [-5.043, -10.785, 22.774], [-7.806, -0.823, 22.77], [-6.428, -3.302, 22.758], [-2.28, -0.824, 22.765], [-9.198, -3.308, 22.764], [-7.814, -5.789, 22.794], [-3.675, -3.312, 22.778], [-2.27, -5.805, 22.762], [-9.203, -8.288, 22.782], [-5.044, -5.79, 22.774], [-3.656, -8.296, 22.787], [-6.436, -8.301, 22.77]]}}], "notes_on_the_results": {"notes": ["at electron barriers under 0.17 eV the Fermi level is inside r²SCAN's own conduction band, whose electrons may hold the barrier up", "the search could add or remove atoms at the chemical potentials given, as if from a reservoir, and the interface energy includes what that gained; had the two crystals been their only source, with pure elements left over or the alloy's proportions shifted, the same cells would give 1.49 J/m², or less if those elements reacted in turn", "along (001) this ordered alloy is a stack of pure planes, and the search tried only three of each face's four endings, so which parent compound's layer meets the contact, and a surplus of up to a plane, may come from that limit or from only a slight preference", "the calculated gap is 0.2 to 0.4 eV narrower than the measured one"]}, "run_times": ["structure search with the learned potential PET-MAD, 6 runs (98 to 217 atoms): 451 to 1,361 s each on 16 vCPUs (AMD EPYC, Intel Xeon).", "r²SCAN relaxation in our DFT code (98 atoms): 202 s on 16 vCPUs (AMD EPYC).", "r²SCAN single point in our DFT code (98 atoms): 583 s on 16 vCPUs (AMD EPYC).", "r²SCAN relaxation in our DFT code (217 atoms): 827 s on 60 vCPUs (AMD EPYC).", "r²SCAN single point in our DFT code (217 atoms): 296 s on 60 vCPUs (AMD EPYC)."]}